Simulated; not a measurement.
{"formula": "C30H38S12", "space_group": "P-1", "property": "Bader charges", "method": {"name": "r²SCAN+rVV10, with Bader's analysis of the density", "program": "our DFT code", "known_error": "In our tests on over 100 crystals, our DFT code's and VASP's mean charges of an element differed by 0.01 e in the median, and by about 0.3 e at most, in perchlorates, where our DFT code's match a calculation with all the electrons."}, "notes": ["Sites are numbered by element in the order of the structure's list, and are given only where an element's atoms differ by 0.05 e or more.", "A Bader charge is not an oxidation state: in a salt it's usually smaller, and in an alloy it also counts how the atoms share the space.", "Our own script averages the atoms' charges, and gives any maximum of the density on a bond between two like atoms of a non-metal or metalloid to those atoms."], "caution": "The crystal's structure or ground state is in some doubt; see the notes after the results.", "values": {"mean_charges_e": {"C": -0.1, "H": 0.01, "S": 0.2}, "charges_of_unlike_sites_e": {"C1": 0.03, "C2": -0.29, "C3": -0.09, "C4": 0.03, "C5": 0.04, "C6": -0.29, "C7": -0.15, "C8": 0.03, "C9": -0.02, "C10": -0.16, "C11": -0.09, "C12": -0.28, "C13": 0.04, "C14": -0.02, "C15": -0.28, "H1": 0.0, "H2": 0.04, "H3": 0.0, "H4": 0.09, "H5": 0.0, "H6": 0.02, "H7": 0.01, "H8": 0.03, "H9": 0.05, "H10": -0.02, "H11": -0.01, "H12": -0.02, "H13": 0.02, "H14": 0.02, "H15": 0.0, "H16": 0.04, "H17": 0.0, "H18": -0.01, "H19": 0.01, "S1": 0.23, "S2": 0.15, "S3": 0.22, "S4": 0.24, "S5": 0.15, "S6": 0.22}, "mean_basin_volumes_Å3": {"C": 9.4, "H": 6.8, "S": 24.7}}, "structure": {"cell": {"a": 5.315, "b": 8.787, "c": 18.527, "alpha": 77.66, "beta": 84.94, "gamma": 84.6}, "sites": [["C", "2i", 0.0404, 0.3925, 0.1068], ["C", "2i", 0.076, 0.083, 0.303], ["C", "2i", -0.0193, 0.1998, 0.7359], ["C", "2i", 0.098, 0.2683, 0.0604], ["C", "2i", 0.0696, 0.6515, 0.4669], ["C", "2i", 0.1411, 0.2296, 0.272], ["C", "2i", 0.1414, 0.3697, 0.4831], ["C", "2i", 0.1143, 0.1224, 0.805], ["C", "2i", 0.14, 0.7709, 0.9695], ["C", "2i", 0.2096, 0.5204, 0.4498], ["C", "2i", 0.2692, 0.4319, 0.141], ["C", "2i", 0.2541, 0.7324, 0.6387], ["C", "2i", 0.2803, 0.2333, 0.8284], ["C", "2i", 0.4384, 0.151, 0.8921], ["C", "2i", 0.4549, 0.6703, 0.6019], ["H", "2i", -0.0257, 0.0817, 0.8503], ["H", "2i", 0.1324, 0.6932, 0.2569], ["H", "2i", 0.0403, 0.4997, 0.9278], ["H", "2i", 0.1252, 0.7677, 0.4417], ["H", "2i", 0.0982, 0.8558, 1.0051], ["H", "2i", 0.1055, 0.6445, 0.849], ["H", "2i", 0.1876, 0.1631, 0.0943], ["H", "2i", 0.226, 0.5341, 0.166], ["H", "2i", 0.1164, 0.2326, 0.6883], ["H", "2i", 0.238, 0.3086, 0.0148], ["H", "2i", 0.1614, 0.3317, 0.844], ["H", "2i", 0.2357, 0.6664, 1.0022], ["H", "2i", 0.2317, 0.019, 0.7945], ["H", "2i", 0.2746, 0.8198, 0.9244], ["H", "2i", 0.3191, 0.1049, 0.9416], ["H", "2i", 0.4284, 0.4575, 0.0997], ["H", "2i", 0.4044, 0.2851, 0.7809], ["H", "2i", 0.4369, 0.7705, 0.093], ["H", "2i", 0.4442, 0.9473, 0.1236], ["S", "2i", 0.0352, 0.6163, 0.696], ["S", "2i", 0.2549, 0.9149, 0.2888], ["S", "2i", 0.1804, 0.9342, 0.6298], ["S", "2i", 0.3414, 0.2137, 0.4616], ["S", "2i", 0.4037, 0.2712, 0.2101], ["S", "2i", 0.4785, 0.5322, 0.3879]], "relaxed_in": "r²SCAN+rVV10", "starting_structure": "a measured one from the Crystallography Open Database"}, "ground_state": {"method": "r²SCAN+rVV10", "program": "our DFT code", "energy_above_hull_meV_per_atom": 130, "magnetic_order": "none"}, "notes_on_the_results": {"notes": ["The remaining notes are on the crystal's structure and ground state.", "Its volume ends 7% smaller than in the measured structure from which it began. The calculation leaves out thermal and zero-point expansion.", "In our tests on crystals of molecules, so narrow a gap in r²SCAN+rVV10 was typically 25 to 40% narrower than HSE06's, which may itself be too narrow."]}, "run_times": {"this_property": ["Our DFT code, r²SCAN+rVV10 single point with Bader charges (80 atoms, 48 k-points): 76 s on 16 vCPUs (Intel Xeon)."]}}